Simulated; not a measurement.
{"formula": "Pb3Zr2TiO9", "space_group": "P3m1", "property": "phonon spectrum", "method": {"name": "harmonic phonons by finite displacements in r²SCAN", "program": "Our DFT code for the forces and phonopy 4.13 for the interpolation, with our own scripts for the force constants and sums", "known_error": "In our tests of r²SCAN, 11 of 136 crystals with a measured structure had an imaginary mode, and in 7 crystals whose lowest mode was at 20i to 73i cm⁻¹, VASP's lay within 9 cm⁻¹ of it."}, "notes": ["The force constants are from frozen waves at 4 distinct wavevectors, on a superlattice that is at least 11 Å across.", "The LO–TO splitting is from Born charges and ε∞ found by perturbation theory in our DFT code with r²SCAN.", "The optical frequencies at Γ are without the shift of the longitudinal modes.", "The zone's boundary is listed only where a wave doubles the cell.", "The dispersion's lines are in the reciprocal axes of the conventional cell, and run from Γ up to the wave that doubles the primitive cell. A point with * is interpolated, which is least sure for the lowest branches, and can make a real mode imaginary. At ζ = 0 the longitudinal modes have their shift for that direction.", "A negative frequency is an imaginary one.", "The vibrations are calculated without spin–orbit coupling, which can shift them with such heavy atoms.", "The remaining notes are on the crystal's structure and ground state.", "In a wide-gap oxide of Ti, V, Nb, Ta, Mo or W, the gap in r²SCAN is typically 0 to 15% below the measured edge of absorption, by our tests.", "With spin–orbit coupling a gap in r²SCAN is usually too narrow, so it needn't be nearer the real one than the gap without."], "caution": "Some of these results are doubtful; see the notes after them.", "values": {"has_imaginary_modes": true, "most_imaginary_frequency_cm-1": -36, "most_imaginary_at": "A", "highest_frequency_cm-1": 803, "optical_frequencies_at_gamma_cm-1": [31, 31, 41, 41, 77, 77, 82, 89, 92, 106, 142, 164, 164, 169, 169, 203, 205, 205, 244, 244, 249, 260, 280, 280, 293, 293, 302, 326, 326, 353, 353, 426, 431, 487, 487, 523, 523, 557, 558, 558, 767, 793], "highest_longitudinal_frequency_at_gamma_cm-1": 794, "frequencies_at_zone_boundary_cm-1": {"A": [-36, 15, 15, 26, 26, 46, 46, 84, 86, 95, 120, 120, 133, 133, 146, 146, 156, 164, 193, 194, 211, 211, 242, 242, 293, 293, 307, 307, 314, 314, 316, 352, 352, 389, 443, 473, 490, 490, 517, 517, 560, 560, 702, 728, 803], "M": [10, 33, 45, 51, 62, 65, 71, 72, 73, 80, 127, 144, 157, 159, 170, 198, 205, 210, 214, 218, 233, 248, 254, 266, 280, 287, 290, 296, 308, 309, 316, 337, 372, 403, 417, 426, 486, 489, 515, 556, 561, 565, 736, 744, 770], "L": [14, 32, 45, 50, 58, 68, 77, 79, 93, 109, 123, 134, 135, 157, 178, 194, 200, 214, 218, 227, 233, 241, 261, 263, 269, 280, 288, 290, 302, 307, 332, 336, 357, 407, 420, 448, 475, 523, 528, 530, 542, 561, 719, 750, 768]}, "dispersion_cm-1": {"(ζ, 0, 0)": {"ζ = 0": [0, 0, 0, 31, 34, 41, 45, 77, 82, 89, 92, 106, 125, 142, 164, 164, 169, 169, 203, 205, 243, 244, 249, 260, 274, 280, 282, 293, 302, 324, 326, 350, 353, 397, 426, 431, 487, 521, 523, 552, 557, 558, 686, 767, 793], "ζ = 1/4*": [18, 32, 39, 46, 46, 54, 70, 78, 84, 89, 98, 127, 131, 163, 178, 179, 188, 192, 208, 221, 225, 228, 243, 260, 275, 286, 292, 298, 309, 319, 320, 347, 360, 404, 418, 426, 487, 509, 518, 553, 559, 562, 704, 762, 782], "ζ = 1/2": [10, 33, 45, 51, 62, 65, 71, 72, 73, 80, 127, 144, 157, 159, 170, 198, 205, 210, 214, 218, 233, 248, 254, 266, 280, 287, 290, 296, 308, 309, 316, 337, 372, 403, 417, 426, 486, 489, 515, 556, 561, 565, 736, 744, 770]}, "(ζ, ζ, 0)": {"ζ = 0": [0, 0, 0, 31, 34, 41, 45, 77, 82, 89, 92, 106, 125, 142, 164, 164, 169, 169, 203, 205, 243, 244, 249, 260, 274, 280, 282, 293, 302, 324, 326, 350, 353, 397, 426, 431, 487, 521, 523, 552, 557, 558, 686, 767, 793], "ζ = 1/3*": [38, 40, 50, 53, 57, 63, 71, 75, 75, 128, 130, 140, 150, 157, 159, 199, 200, 200, 239, 245, 246, 250, 251, 260, 271, 276, 290, 297, 310, 311, 329, 346, 366, 398, 409, 410, 490, 495, 507, 557, 558, 571, 742, 752, 757], "ζ = 1/2": [10, 33, 45, 51, 62, 65, 71, 72, 73, 80, 127, 144, 157, 159, 170, 198, 205, 210, 214, 218, 233, 248, 254, 266, 280, 287, 290, 296, 308, 309, 316, 337, 372, 403, 417, 426, 486, 489, 515, 556, 561, 565, 736, 744, 770]}, "(0, 0, ζ)": {"ζ = 0": [0, 0, 0, 31, 31, 41, 41, 77, 77, 82, 89, 92, 106, 149, 164, 164, 169, 169, 203, 205, 205, 244, 244, 258, 280, 280, 288, 293, 293, 326, 326, 353, 353, 420, 426, 462, 487, 487, 523, 523, 558, 558, 672, 767, 794], "ζ = 1/4*": [13, 13, 28, 28, 42, 45, 45, 57, 84, 91, 91, 92, 139, 151, 153, 153, 160, 160, 199, 208, 208, 227, 243, 243, 286, 286, 299, 299, 306, 322, 322, 352, 352, 401, 438, 468, 488, 488, 520, 520, 559, 559, 683, 751, 800], "ζ = 1/2": [-36, 15, 15, 26, 26, 46, 46, 84, 86, 95, 120, 120, 133, 133, 146, 146, 156, 164, 193, 194, 211, 211, 242, 242, 293, 293, 307, 307, 314, 314, 316, 352, 352, 389, 443, 473, 490, 490, 517, 517, 560, 560, 702, 728, 803]}}, "density_of_states": {"bin_width_cm-1": 50, "percent_of_modes": [9, 12, 7, 10, 11, 12, 9, 3, 6, 3, 6, 4, 0, 0, 3, 3, 0], "percent_imaginary": 0.1}, "mean_frequency_cm-1": null, "zero_point_energy_meV_per_atom": null, "vibrational_entropy_J_per_K_mol_atoms": null, "isochoric_heat_capacity_J_per_K_mol_atoms": null}, "structure": {"cell": {"a": 5.787, "c": 7.201}, "sites": [["Pb", "1a", 0, 0, 0], ["Pb", "1b", "1/3", "2/3", 0.3345], ["Pb", "1c", "2/3", "1/3", 0.6543], ["Zr", "1a", 0, 0, 0.535], ["Zr", "1b", "1/3", "2/3", 0.88], ["Ti", "1c", "2/3", "1/3", 0.2056], ["O", "3d", 0.1593, 0.8407, 0.7409], ["O", "3d", 0.4997, 0.5003, 0.0823], ["O", "3d", 0.8225, 0.1775, 0.3996]], "relaxed_in": "r²SCAN", "starting_structure": "a calculated one from the Materials Project"}, "ground_state": {"method": "r²SCAN", "program": "our DFT code", "energy_above_hull_meV_per_atom": 36, "magnetic_order": "none"}, "notes_on_the_results": {"notes": ["There are imaginary modes at 1 of the 4 wavevectors that were calculated. The lowest calculated mode is 36i cm⁻¹ at A. It has 100% of its kinetic energy on O, and moves the atoms mostly perpendicular to c. O moves furthest. So the crystal would distort at 0 K, unless zero-point motion prevents it. Heat can make such a structure stable, which harmonic phonons can't show.", "The sums over the modes don't count as values, since they need every mode to be real. With every imaginary mode taken as a real one of the same size, the sums over the zone give a mean frequency of 284 cm⁻¹, a zero-point energy of 52.7 meV per atom, and at 298 K an entropy of 27.3 and a heat capacity of 20.7 J/(K·mol of atoms). The lowest gap in the spectrum runs from 372 to 389 cm⁻¹.", "The remaining notes are on the crystal's structure and ground state.", "Another structure of this formula, one from the Materials Project in space group Cm, lies 9 meV per atom below the crystal."]}, "run_times": {"this_property": ["Our DFT code, r²SCAN single point (15 atoms, 144 k-points): 22 s on 4 vCPUs (AMD EPYC).", "Our DFT code, r²SCAN single point, 90 runs: from 11 s (15 atoms, 144 k-points) to 45 s (30 atoms, 72 k-points) on 16 vCPUs, summing to 39 min.", "Our DFT code, r²SCAN DFPT permittivity and Born charges with their ground state (15 atoms, 4×4×4 k-mesh, further k-points of its own for the field's response): 14 s on 16 vCPUs (AMD EPYC).", "phonopy, phonon spectrum and thermal properties from given force constants (15 atoms): 5 s on 4 vCPUs (AMD EPYC).", "phonopy, phonon density of states from given force constants (15 atoms): 3 s on 4 vCPUs (AMD EPYC).", "phonopy, phonon dispersion from given force constants (15 atoms): 2 s on 4 vCPUs (AMD EPYC).", "Together these used 11 vCPU-hours."]}}